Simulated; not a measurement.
{"formula": "Ba2Cu3AuSb4", "space_group": "P-4m2", "property": "Mössbauer parameters", "of": {"nucleus": "197Au"}, "method": {"name": "r²SCAN", "program": "dft", "known_error": "Those of linear gold(I) were 11 to 38% too small, and those of square-planar gold(III) up to 1.9 mm/s off, most of all where the measured one is near zero."}, "notes": ["Spin–orbit coupling is left out, which can move the gradients at and beside Au and Sb. In our tests it moved some heavy elements' by next to nothing, and Bi's in Bi₂Se₃ by over half."], "structure": {"cell": {"a": 4.763, "c": 10.76}, "sites": [["Ba", "2g", 0, 0.5, 0.243], ["Cu", "1a", 0, 0, 0], ["Cu", "2g", 0, 0.5, 0.621], ["Au", "1b", 0.5, 0.5, 0], ["Sb", "1c", 0.5, 0.5, 0.5], ["Sb", "1d", 0, 0, 0.5], ["Sb", "2g", 0, 0.5, 0.8667]], "relaxed_in": "r²SCAN", "starting_structure": "a calculated one from the Alexandria database"}, "values": {"sites": {"Au": {"isomer_shift_mm_per_s": null, "quadrupole_splitting_mm_per_s": -0.24, "Vzz_1e21_V_per_m2": -2.31, "asymmetry": 0, "Vzz_axis": "along c"}}}, "ground_state": {"method": "r²SCAN", "program": "dft", "energy_above_hull_meV_per_atom": 31, "magnetic_order": "none"}, "notes_on_the_results": {"notes": ["The parameters are for atoms at rest. Velocities are for the γ ray of 77.3 keV. The splitting has the sign of eQVzz, for the ground level's tabulated quadrupole moment Q of +547 mb (Stone, IAEA, INDC(NDS)-0833, 2021).", "At Au the isomer shift comes out as +1.40 mm/s.", "By Löwdin's projections in the DFT code, Au's d orbitals hold 9.69 electrons, and dxy + dx²−y² − (dxz + dyz)/2 − dz² is +0.02, with z along the axis of Vzz. These counts move charge from anions to cations, so they compare only between sites with like neighbours, and to about 0.03 electron. A positive imbalance makes Vzz more positive, but uneven p orbitals, which aren't counted, often outweigh it.", "The isomer shift is against a source in Pt, from the density at the nucleus by a straight line that is fitted to the measured shifts of 12 sites. It misses those by nearly a fifth of their range, so the shift isn't given as a value."]}, "run_times": {"this_property": ["r²SCAN single point with electric field gradients (10 atoms, 1,620 k-points): 3.8 min on 4 vCPUs (Intel Xeon).", "r²SCAN single point with electric field gradients on a coarser k-mesh as a check (10 atoms, 768 k-points): 3.0 min on 4 vCPUs (Intel Xeon).", "r²SCAN single point (10 atoms, 384 k-points): 65 s on 4 vCPUs (AMD EPYC).", "Together these used 32 vCPU-minutes."]}}